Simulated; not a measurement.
{"formula": "Ca3Zn11", "space_group": "Immm", "property": "orbital make-up of the electronic states", "method": {"name": "r²SCAN, with Löwdin's projections of the states", "program": "our DFT code", "known_error": "In our tests on 61 crystals, our DFT code and VASP agreed within 0.05 eV on a centre and 1 point on a share nine times in ten, but another choice of orbitals often changes a share by 10 to 60% of itself, and typically moves a centre by 0.1 eV, or by 0.3 for an early metal's d and 0.7 for a metal's p."}, "notes": ["Our DFT code projects the states on free atoms' orbitals, made orthogonal by Löwdin's method, and our own script averages over energy, so counts and shares are approximate.", "A shell's centre is the mean energy of the middle 80% of its filled states, over all its element's atoms, and its marks are the means around their 10% and 90% points. Its count includes its share of the bonds, so a formally empty shell has one too.", "In our tests against measurement (in arXiv:1505.05245 and arXiv:2007.11150), r²SCAN put the d states of Zn and Cd 1.6 to 3.2 eV too high.", "Energies are from the Fermi level, and states are counted down to −17 eV. A shell may have gaps between its marks, so its centre is a mean and needn't be a level. Weight in a distant band can pull a mark far out, and the centre too.", "Densities of states are of both spins, and are converged to about 5%, except beside narrow peaks and in dips. Those at the Fermi level are averaged over about 0.1 eV, so beside a steep edge they take in its tail.", "The empty d shell of Ca is projected on for the shares, and not for the counts.", "The d shell of Ca is wide enough to take in part of the neighbours' states, so its weight at the Fermi level can be too high."], "caution": "Some of these results are doubtful; see the notes after them.", "values": {"filled_shells": {"Zn 3d": {"electrons_per_atom": 10.0, "centre_eV": -7.52, "lower_mark_eV": -8.0, "upper_mark_eV": -7.0}}, "states_at_the_fermi_level_per_eV_per_atom": 0.35, "mean_states_per_eV_per_atom_in_ranges_from_the_fermi_level": {"−1.5 to 0 eV": 0.38, "−0.3 to 0 eV": 0.35, "0 to 0.3 eV": 0.37, "0 to 1.5 eV": 0.34}, "shares_at_the_fermi_level_percent": {"Ca 3d": 32, "Zn 3d": 1, "the rest": 66}, "states_at_the_fermi_level_per_eV_per_atom_of_its_element": {"Ca 3d": 0.53, "Zn 3d": 0.006}}, "structure": {"cell": {"a": 4.33, "b": 9.018, "c": 12.941}, "sites": [["Ca", "2a", 0, 0, 0], ["Ca", "4i", 0, 0, 0.2983], ["Zn", "2d", 0.5, 0, 0.5], ["Zn", "4h", 0, 0.1949, 0.5], ["Zn", "8l", 0, 0.2844, 0.1294], ["Zn", "8l", 0, 0.356, 0.3347]], "relaxed_in": "r²SCAN", "starting_structure": "a calculated one from the Open Quantum Materials Database"}, "ground_state": {"method": "r²SCAN", "program": "our DFT code", "energy_above_hull_meV_per_atom": 9, "magnetic_order": "none"}, "notes_on_the_results": {"notes": ["Within 1.5 eV of the Fermi level the density of states, per eV and atom and averaged over about 0.1 eV, is highest (0.43) at −0.60 eV. Within 1.5 eV of the Fermi level it is lowest (0.28) at +1.20 eV.", "The rest of the states lies in shells that aren't named, such as most elements' outer s, or in no orbital, as between the atoms. At the Fermi level it is so large that the named shells are a poor description. Most metals' empty p shells aren't projected on, so their neighbours' counts and shares take in part of that weight."]}, "run_times": {"this_property": ["Our DFT code, r²SCAN single point with density of states, 2 runs (14 atoms, 9×9×9 k-mesh, 17×17×17 k-mesh for the density of states): 1.7 min each on 16 vCPUs (AMD EPYC).", "Of these, the runs added for the analysis of the shells (methods run: r²SCAN) used 27 vCPU-minutes.", "Of these, the runs added for the analysis of the Fermi level (methods run: r²SCAN) used 27 vCPU-minutes.", "A calculation may also rest on runs that weren't added for it."]}}